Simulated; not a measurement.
{"series": "Capture at the (+2/+1) level of defects on a site of Ga in zinc-blende GaAs", "what_changes": "the atom that is put in", "about": "These values are gathered from the members' own records, and the series may have further members that aren't given here. A pair of members is compared in the methods that have both. The methods disagree on it if two put it in opposite orders, each by more than any stated margin, and it's otherwise too close to tell if one is within that margin. Signs are counted likewise. A percentage is null where the mean size is within the margin. Agreement between methods doesn't show that they're right.", "quantities": [{"quantity": "the level above the valence band, in eV", "methods_and_checks": ["DFT, in supercells of 120 to 224 sites, with the screened hybrid HSE06, r²SCAN with 1/ε∞ of exact exchange (DD-r²SCAN), the middle-range hybrid HISS and plain r²SCAN. Each has its own band edges and its own curves, along the line between the two charges' minima. A small v is a vacancy. HSE06's levels passed their lab check, missing 55 measured ones, mostly in Si, Ge and GaN, by 0.13 eV on average (10% of the gap), while HISS's and r²SCAN's failed it. HSE06's differences within a host missed by 0.14 eV, nearly their own mean size, its only three in oxides were about 0.4 eV too shallow, and no gate oxide or silicon nitride was checked."], "members": [{"member": "P_Ga", "HSE06": 0.72, "DD-r²SCAN": 0.65, "HISS": 0.94}, {"member": "As_Ga", "HSE06": 0.49, "HISS": 0.68}, {"member": "Rh_Ga", "note": "Its own record has further notes. It's outside the gap in HSE06, HISS and r²SCAN.", "HSE06": -0.01, "DD-r²SCAN": 0.03, "HISS": -0.02, "r²SCAN": -0.06}, {"member": "Sb_Ga", "HSE06": 0.78, "DD-r²SCAN": 0.71, "HISS": 1.0, "r²SCAN": 0.49}, {"member": "Ta_Ga", "r²SCAN": 0.05}, {"member": "Ir_Ga", "r²SCAN": 0.03}, {"member": "Bi_Ga", "HSE06": 0.33, "HISS": 0.5, "r²SCAN": 0.07}]}, {"quantity": "the mean of the two charges' relaxation energies, in eV", "methods_and_checks": ["DFT, in supercells of 120 to 224 sites, with the screened hybrid HSE06, r²SCAN with 1/ε∞ of exact exchange (DD-r²SCAN), the middle-range hybrid HISS and plain r²SCAN. Each has its own band edges and its own curves, along the line between the two charges' minima. A small v is a vacancy. These missed their lab check: 20 in HSE06, mostly in GaN, were too large by 0.17 eV on average (53% of their mean), as an offset and not a factor, though changes within a host were good to 28%."], "members": [{"member": "P_Ga"}, {"member": "As_Ga"}, {"member": "Rh_Ga", "note": "Its own record has further notes."}, {"member": "Sb_Ga"}, {"member": "Ta_Ga"}, {"member": "Ir_Ga"}, {"member": "Bi_Ga"}]}, {"quantity": "the classical barrier to capturing an electron, in eV, where the level is in the gap and the curves give one under 2.5", "methods_and_checks": ["DFT, in supercells of 120 to 224 sites, with the screened hybrid HSE06, r²SCAN with 1/ε∞ of exact exchange (DD-r²SCAN), the middle-range hybrid HISS and plain r²SCAN. Each has its own band edges and its own curves, along the line between the two charges' minima. A small v is a vacancy. These missed their lab check: half of 16 in HSE06 were 0.12 to 2.3 eV where the measured activation energy is under 0.09, so a high one doesn't show that the real capture is slow."], "members": [{"member": "P_Ga", "note": "HSE06's, DD-r²SCAN's, HISS's and r²SCAN's rest on an extended curve."}, {"member": "As_Ga", "note": "HSE06's, DD-r²SCAN's, HISS's and r²SCAN's rest on an extended curve."}, {"member": "Rh_Ga", "note": "Its own record has further notes. DD-r²SCAN's rests on an extended curve."}, {"member": "Sb_Ga", "note": "HSE06's, DD-r²SCAN's and HISS's rest on an extended curve."}, {"member": "Ta_Ga", "note": "HSE06's, DD-r²SCAN's and r²SCAN's rest on an extended curve."}, {"member": "Ir_Ga", "note": "HSE06's, DD-r²SCAN's and r²SCAN's rest on an extended curve."}, {"member": "Bi_Ga", "note": "HSE06's, DD-r²SCAN's, HISS's and r²SCAN's rest on an extended curve."}]}, {"quantity": "the classical barrier to capturing a hole, in eV, where the level is in the gap and the curves give one under 2.5", "methods_and_checks": ["DFT, in supercells of 120 to 224 sites, with the screened hybrid HSE06, r²SCAN with 1/ε∞ of exact exchange (DD-r²SCAN), the middle-range hybrid HISS and plain r²SCAN. Each has its own band edges and its own curves, along the line between the two charges' minima. A small v is a vacancy. These missed their lab check: half of 16 in HSE06 were 0.12 to 2.3 eV where the measured activation energy is under 0.09, so a high one doesn't show that the real capture is slow."], "members": [{"member": "P_Ga", "r²SCAN": 0.09}, {"member": "As_Ga", "r²SCAN": 0.01}, {"member": "Rh_Ga", "note": "Its own record has further notes.", "DD-r²SCAN": 0.02}, {"member": "Sb_Ga"}, {"member": "Ta_Ga", "HSE06": 0.0, "DD-r²SCAN": 0.01, "HISS": 0.0, "r²SCAN": 0.01}, {"member": "Ir_Ga", "HSE06": 0.0, "DD-r²SCAN": 0.0, "HISS": 0.0, "r²SCAN": 0.02}, {"member": "Bi_Ga", "DD-r²SCAN": 0.04, "r²SCAN": 0.0}]}]}